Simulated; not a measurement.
{"formula": "Mg8CuAu2", "space_group": "Immm", "property": "plasma frequency and Fermi velocity", "method": {"name": "r²SCAN", "program": "The DFT code and BoltzTraP2 26.3.1", "known_error": "In our tests on 28 metals, its plasma frequencies missed the measured ones by 13% in the median and were mostly too high, most of all in the magnets Fe and FeSn, at 1.7 and 2.6 times the measured."}, "notes": ["BoltzTraP2 interpolated the bands from 1151 irreducible k-points. The sums over the Fermi surface are at 300 K, without spin–orbit coupling. The plasma frequency is Drude's, unscreened. All electrons are taken to have one mean free path λ, which isn't calculated. Correlations that make electrons heavier are left out."], "structure": {"cell": {"a": 4.495, "b": 7.531, "c": 12.42}, "sites": [["Mg", "4g", 0, 0.3095, 0], ["Mg", "4i", 0, 0, 0.1414], ["Mg", "8l", 0, 0.2208, 0.3422], ["Cu", "2b", 0, 0.5, 0.5], ["Au", "4j", 0.5, 0, 0.3076]], "relaxed_in": "r²SCAN", "starting_structure": "a calculated one from the Alexandria database"}, "values": {"plasma_frequency_eV": 5.94, "rms_fermi_velocity_1e5_m_per_s": 9.16, "resistivity_times_mean_free_path_1e-16_ohm_m2": 13.6, "lowest_plasma_frequency_eV": 5.57, "highest_plasma_frequency_eV": 6.47, "resistivity_times_mean_free_path_along_best_axis_1e-16_ohm_m2": 12.0, "resistivity_times_mean_free_path_along_worst_axis_1e-16_ohm_m2": 14.9}, "ground_state": {"method": "r²SCAN", "program": "dft", "energy_above_hull_meV_per_atom": 64, "magnetic_order": "none"}, "notes_on_the_results": {"notes": ["The plasma frequency is 6.47 eV along a, 5.75 along c and 5.57 along b, with a root mean square of 5.94. On their own k-mesh, these sums have 0.31 states per eV and atom at the Fermi level.", "The resistivity times λ is 12.0 × 10⁻¹⁶ Ω m² along a, 14.1 along c and 14.9 along b, with a harmonic mean of 13.6."]}, "run_times": {"this_property": ["r²SCAN single point with band energies, 7 runs (11 atoms, 240 k-points): from 12 s (bands at 77 k-points) to 25 s (bands at 1,151 k-points) on 16 vCPUs, summing to 2.1 min.", "BoltzTraP2, band interpolation and Boltzmann transport, 4 runs (11 atoms): from 11 s (5 bands, 77 irreducible k-points) to 16 s (6 bands, 1,151 irreducible k-points) on 4 vCPUs (AMD EPYC), summing to 50 s.", "Together these used 37 vCPU-minutes."]}}